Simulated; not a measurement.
{"title": "Next cycle's ligand exchange, on α-cristobalite SiO₂(101) with 4.9 single silanols per nm²: first AlMe₃ monomer binds at O–H and loses Me as CH₄; then H₂O replaces the grafted group's Me with OH, releasing CH₄ (twice); and in this step SiH₃(NiPr₂) binds at the grafted group's O–H and loses NiPr₂ as HNiPr₂", "sort": "next cycle's ligand exchange", "process": "Steps of this sort occur in a precursor's half-cycle of atomic layer deposition. These molecules and this surface are one of many combinations that were calculated for comparison, and need not be a working process.", "equation": "Al–O–H* + SiH₃(NiPr₂) → Al–O–SiH₃* + HNiPr₂", "notation": "A star marks what is bound to the surface. The atoms before a grafted atom count the surface's hydrogens that its ligands have taken, and it may be bonded to more. Me is methyl and NiPr₂ is diisopropylamido.", "surface": "α-cristobalite SiO₂(101) with 4.9 single silanols per nm², carrying the product of O–H* + AlMe₃ → O–AlMe₂* + CH₄, and then of O–AlMe₂* + H₂O → O–AlMe(OH)* + CH₄, and then of O–AlMe(OH)* + H₂O → O–Al(OH)₂* + CH₄. Its Al atom is bonded to one O and one OH of the face's own", "molecules": ["AlMe₃, trimethylaluminium (TMA)", "H₂O, water", "SiH₃(NiPr₂), (diisopropylamino)silane (DIPAS)", "HNiPr₂, diisopropylamine"], "series": [{"series": "on α-cristobalite SiO₂(101) with 4.9 single silanols per nm², at a grafted M–OH: SiH₃(NiPr₂) binds at O–H and loses NiPr₂ as HNiPr₂", "what_changes": "the hydroxide or amide that is grafted beneath", "here": "Al(OH)₂"}], "method": {"slab": "The slab was cut from the bulk crystal, with two sheets of tetrahedra. Its lowest layers are held at the bulk's places, and their cut bonds are capped with H. Its top was annealed with the learned potential PET-MAD-S 1.6, and r²SCAN+rVV10 then chose among several forms. The cell has r²SCAN+rVV10's own lattice constants. For this record DFT relaxed all but the 40 held atoms of the slab's 116 (AlSi₃₂H₁₇O₆₆), in a periodic cell of 12.86 by 12.86 Å at 99° (1.63 nm²) that is 27.5 Å high. Any DFT that went into making the slab beforehand, as for its lattice constants, was done in our DFT code, another plane-wave PAW code.", "dft": "Plane-wave PAW DFT in VASP 6.6.1, with a cutoff of 500 eV, the Γ point alone, Gaussian smearing of 0.01 eV and a dipole correction. Each gas is one molecule in a box, at the same cutoff. The PAW datasets are VASP's Al, C_GW_new, H_GW, N_GW_new, O_GW_new and Si, whose projectors are applied in real space on slabs. Structures were converged on r²SCAN+rVV10's own forces, to 0.03 eV/Å unless a doubt says otherwise, by our optimiser, in which a learned potential only chooses the next point. Each energy is then a single point from a fresh start, with its total moment held at a whole number. Where a closed shell on a slab had orbitals that polarise easily, or a narrow gap, a start with opposed moments was tried too, and a triplet if that won, if the gap was narrow or, in r²SCAN+rVV10, if one atom had filled and empty levels close together. A molecule with a small gap was tried at other total moments. Other methods began from r²SCAN+rVV10's moments, and on a slab kept an open shell's total. The lowest state is given, and that search can miss a lower one. The values in HSE06-D3(BJ), rev-vdW-DF2 and RPBE are such single points on r²SCAN+rVV10's structures, and not those methods' own minima or saddles. RPBE has no dispersion term, so can put a state that dispersion binds, as it does a large adsorbed molecule, far too high. Short launches in RPBE start each run, seed its spins, and print the charges of r²SCAN+rVV10's orbitals, which they then hold still. Their energies and forces, of which VASP can warn, aren't used.", "search": "Paths were searched with the potential PET-MAD (PET-MAD-S 1.6, learned from r²SCAN without spin), with D3(BJ) added. From 5 choices of reacting atoms it relaxed 274 poses with the bonds half made, tried to climb from 42 of them to saddles, and drove the bonds from 20 other starts, and found 37 paths, repeats included. The choices were of these sorts: at an OH bonded to one Al, with that group's own hydrogen; at an OH bonded to one Al, whose proton is passed on by an OH bonded to one Si; at an OH bonded to one Al, whose proton is passed on by an OH bonded to one Al and one Si; at an OH bonded to one Al, whose proton is passed on by an OH bonded to one Al. A second learned potential made 180 further searches for saddles and relaxed 200 poses of the adsorbed gas. The path that is given began as the second potential's proposal. 3 of the lowest paths were then tried in DFT. The record gives one that runs downhill from the gas if there is one, and otherwise the lowest, preferring those without side reactions. Each saddle has a negative curvature in DFT, and was followed down on both sides. A lower path, or another reaction altogether, may exist. Any barrier between the gas and the path's start wasn't searched for in DFT.", "zero_point_terms": "They are harmonic, from the vibrations of 15 atoms at and around the reacting bonds, with all the others held. Each is for r²SCAN+rVV10's own states, and needn't suit a method whose value is between others. None is given for a value whose free molecule isn't wholly among those atoms. DFT's are from central differences of 0.03 Å, which soften the turning of an X–H, so that a free H₂'s or HF's reads up to about 200i cm⁻¹. "}, "known_errors": ["This sort of step missed our check against measurements. Against 4 measured apparent activation energies, of silanes with silica's OH and of water with Al–CH₃, with zero-point terms added, r²SCAN+rVV10 was off by 0.27 eV on average (31% of their mean size), and too low in 2. On the same structures the error was 0.26 eV (30%) in HSE06-D3(BJ), 0.28 eV (33%) in rev-vdW-DF2, 0.48 eV (56%) in RPBE. Of 5 differences over 0.3 eV between those cases, r²SCAN+rVV10 had the right sign in 3, and was off by 0.45 eV (55%) on average. One reference was measured in supercritical CO₂, and one is our slope through two measured rates. No barrier of a metal precursor, or on a nitride, was checked. As a rough test of energies, one molecule's ligand exchanges in r²SCAN+rVV10 released this share of a whole cycle's measured heat, which includes the film's condensation: 72% for Al₂O₃. These checks, and any counts of repeated searches, are from calculations in our DFT code, another code. On our DFT code's structures for 81 cases, VASP's barriers and energies differed from that code's by a mean 0.016 eV in r²SCAN+rVV10 (1.4% of their mean size), by 0.009 eV or less in HSE06-D3(BJ) and RPBE (under 1%), and by 0.031 eV in rev-vdW-DF2 (3%). In the 38 quickest of 64 cases that were repeated whole, r²SCAN+rVV10's values differed by a median 0.013 eV (1%). But three of those searches ended with another path or site, and had values up to fourfold, or 1.5 eV, apart.", "In 97 random steps of this kind, searched with one potential, a second search with twice the tries found a path more than 0.1 eV lower, or one with no barrier, in 16, where barriers averaged 0.9 eV. Three slower ones hadn't ended, and neither search can find a mechanism that wasn't among its routes.", "In our DFT code, a finer k-mesh moved barriers and reaction energies by under 0.01 eV on average (under 1%), and by 0.17 eV at most.", "Energies are electronic ones, extrapolated to no smearing, with no zero-point, thermal or entropy terms and no spin–orbit coupling. They hold for this slab and coverage, and the slab's size wasn't varied for this case."], "doubts": ["Some of these results are doubtful; see the notes after them."], "reacting_bonds": {"site_and_mechanism": "at an OH bonded to one Al, whose proton is passed on by an OH bonded to one Si", "bonds_to_form": ["H107–N124", "Si117–O111", "H113–O104"], "bonds_to_break": ["O104–H107", "O111–H113"], "bonds_free_to_break_or_stay": ["Si117–N124"]}, "outcome": "Two saddles were found on the path. The path's largest rise is from the path's end to the products apart.", "values": [{"quantity": "barrier", "definition": "The energy of saddle 1 less that of the path's start. It's the path's largest rise from a minimum to a later saddle.", "eV": null}, {"quantity": "saddle's energy from the gas", "definition": "The energy of saddle 1 less that of the reactants apart. It's negative where the saddle lies below the gas's level.", "eV": {"r²SCAN+rVV10": -0.4, "HSE06-D3(BJ)": -0.35, "rev-vdW-DF2": -0.36, "RPBE": 0.79}, "agreement": "The slab's 3 methods with dispersion agree on the sign, and span 0.05 eV, or 13% of r²SCAN+rVV10's value. RPBE, without dispersion, has the opposite sign to r²SCAN+rVV10."}, {"quantity": "reverse barrier", "definition": "The energy of saddle 1 less that of the path's end. It's the largest such rise on the way back from the path's end.", "eV": {"r²SCAN+rVV10": 0.8, "HSE06-D3(BJ)": 0.88, "rev-vdW-DF2": 0.74, "RPBE": 1.25}, "agreement": "The slab's 3 methods with dispersion span 0.14 eV, or 18% of r²SCAN+rVV10's value.", "zero_point_term_to_add_eV": {"r²SCAN+rVV10": -0.11}}, {"quantity": "largest rise", "definition": "Each method's own largest rise from one state to a later one, between the reactants and the products, among the states that it calculated. In r²SCAN+rVV10 it's from the path's end to the products apart.", "eV": null}, {"quantity": "adsorption energy", "definition": "The energy of the path's start less that of the reactants apart. It's negative where the gas binds, before it reacts. Only places near the reacting sites were searched.", "eV": null}, {"quantity": "reaction energy", "definition": "The energy of the products apart less that of the reactants apart. It's negative where the step releases energy. The surface after was relaxed from this path's end, and may not be in its lowest form.", "eV": {"r²SCAN+rVV10": -0.74, "HSE06-D3(BJ)": -0.73, "rev-vdW-DF2": -0.68, "RPBE": -0.72}, "agreement": "The slab's 3 methods with dispersion agree on the sign, and span 0.06 eV, or 8% of r²SCAN+rVV10's value. RPBE, without dispersion, has the same sign as r²SCAN+rVV10."}, {"quantity": "reaction energy to the lowest product found", "definition": "The same equation's energy, to the lowest product of a separate search over sites and conformers, which a learned potential proposed and DFT relaxed. No path to that product was calculated. This case's series take this value. Its route or site, before it relaxed: at an OH on Al, with the proton of a neighbour, an OH bonded to one Al and one Si, with the protons on and beside the graft free to move. In it O97 is bonded to H115 and Si73; O103 is bonded to Si81 and Al110; O104 is bonded to H107 and Si82; H107 is bonded to O104; O111 is bonded to H113 and Al110; H113 is bonded to O111; O114 is bonded to H116, Si117 and Al110; H115 is bonded to O97; H116 is bonded to O114; Si117 is bonded to H118, H120, H119 and O114.", "eV": {"r²SCAN+rVV10": -0.94, "HSE06-D3(BJ)": -0.95, "rev-vdW-DF2": -0.92, "RPBE": -0.88}, "agreement": "The slab's 3 methods with dispersion agree on the sign, and span 0.03 eV, or 3% of r²SCAN+rVV10's value. RPBE, without dispersion, has the same sign as r²SCAN+rVV10."}, {"quantity": "reaction energy before anything leaves", "definition": "The energy of the path's end less that of the reactants apart.", "eV": {"r²SCAN+rVV10": -1.19, "HSE06-D3(BJ)": -1.23, "rev-vdW-DF2": -1.1, "RPBE": -0.46}, "agreement": "The slab's 3 methods with dispersion agree on the sign, and span 0.13 eV, or 11% of r²SCAN+rVV10's value. RPBE, without dispersion, has the same sign as r²SCAN+rVV10."}, {"quantity": "desorption energy of what leaves", "definition": "The energy of the products apart less that of the path's end. It includes the surface's relaxation afterwards, and no barrier to it was searched for.", "eV": {"r²SCAN+rVV10": 0.45, "HSE06-D3(BJ)": 0.49, "rev-vdW-DF2": 0.43, "RPBE": -0.27}, "agreement": "The slab's 3 methods with dispersion agree on the sign, and span 0.06 eV, or 13% of r²SCAN+rVV10's value. RPBE, without dispersion, has the opposite sign to r²SCAN+rVV10."}], "rate_constants": {"about": "log₁₀ of rates in s⁻¹ over one saddle at one site, by harmonic transition-state theory. Each takes its method's energies, and r²SCAN+rVV10's quantum vibrations of the atoms that the zero-point terms cover, with those under 50 cm⁻¹ raised to that. The spread is that of the methods with dispersion. It isn't the whole error, since tunnelling, other paths, anharmonic motion and the other atoms' entropy are left out. None is given where a barrier is too low for the theory, or from a molecule that the method binds by under 3kT. They haven't been checked against measurements, and aren't rates of growth or etching.", "tables": [{"of": "Backwards from the path's end over saddle 1. The molecule can desorb instead, so this doesn't rank gases by how readily they react.", "rates": [{"celsius": 100, "log10_per_second": {"r²SCAN+rVV10": 2.7, "HSE06-D3(BJ)": 1.5, "rev-vdW-DF2": 3.4, "RPBE": null}, "spread_in_decades": 1.9}, {"celsius": 200, "log10_per_second": {"r²SCAN+rVV10": 4.6, "HSE06-D3(BJ)": 3.7, "rev-vdW-DF2": 5.2, "RPBE": null}, "spread_in_decades": 1.5}, {"celsius": 300, "log10_per_second": {"r²SCAN+rVV10": 5.9, "HSE06-D3(BJ)": 5.2, "rev-vdW-DF2": 6.4, "RPBE": null}, "spread_in_decades": 1.2}, {"celsius": 400, "log10_per_second": {"r²SCAN+rVV10": 6.8, "HSE06-D3(BJ)": 6.2, "rev-vdW-DF2": 7.2, "RPBE": null}, "spread_in_decades": 1.0}]}]}, "notes": ["Where two minima follow each other on the path, the saddle between them wasn't located. They can differ in conformation or in bonding.", "In the search for the lowest product the protons around the graft could move. So its bridging O usually keeps an H, with a neighbouring group having lost one instead, and the graft can gain a further bond to the surface. The equation shows neither.", "HSE06-D3(BJ)'s exact exchange is on VASP's coarser grid (PRECFOCK = Fast). "], "states": {"about": "All of these are r²SCAN+rVV10's, unless a key names another method. An atom's number is its place in the cell, and a bonded neighbour is any atom within about 1.3 times the sum of the covalent radii, which at a saddle can be a mere contact. Energies count from the surface before the step, with any arriving gas far away. An imaginary wavenumber is from DFT's curvature along a direction that the optimiser's model gave, so its size is roughly a lower limit. Stiff vibrations are the harmonic ones above 1300 cm⁻¹, of the atoms around the reacting bonds alone. A slab's gap and edges are those of the whole thin slab at its k-points, surface states and underside included, so they aren't the material's own. Where a molecule has no bound empty level, its LUMO is a state of its box. The dipole is the whole cell's, and is positive where its positive end is on top. Bader's charges are from VASP's smooth valence density, in basins that critic2 found, and in tests lay up to 0.23 e from those of our DFT code (about 6% of Si's, and 10% of H's). ", "in_order": [{"state": "the surface before the step", "is": "a minimum", "lengths_Å": {"H113–O104": 3.26, "O104–H107": 0.99, "O111–H113": 0.96}, "stiff_vibrations_per_cm": [3240, 3880], "bonded_neighbours_Å": {"O104": "H107 0.99, Si82 1.61", "H107": "O104 0.99", "O111": "H113 0.96, Al110 1.73", "H113": "O111 0.96"}, "bader_charges_e": {"O104": -1.54, "H107": 0.73, "O111": -1.46, "H113": 0.66}, "gap_eV": {"r²SCAN+rVV10": 6.17, "HSE06-D3(BJ)": 7.22}, "band_edges_from_the_vacuum_eV": {"r²SCAN+rVV10": {"highest_filled": -7.56, "lowest_empty": -1.39}, "HSE06-D3(BJ)": {"highest_filled": -8.48, "lowest_empty": -1.26}}, "dipole_e_Å": 0.16}, {"state": "the arriving gas", "is": "a molecule of SiC₆H₁₇N", "lengths_Å": {"Si117–N124": 1.72}, "stiff_vibrations_per_cm": [1367, 1401, 2144, 2209, 2221, 2992, 3025], "bonded_neighbours_Å": {"Si117": "H119 1.48, H120 1.48, H118 1.49, N124 1.72", "N124": "C122 1.47, C125 1.47, Si117 1.72"}, "bader_charges_e": {"Si117": 2.74, "N124": -1.56}, "homo_lumo_gap_eV": {"r²SCAN+rVV10": 4.94, "HSE06-D3(BJ)": 5.33}}, {"state": "the path's start", "is": "a minimum", "energy_eV": -0.52, "lengths_Å": {"H107–N124": 1.74, "Si117–O111": 3.69, "H113–O104": 3.29, "O104–H107": 1.01, "O111–H113": 0.96, "Si117–N124": 1.76}, "bonded_neighbours_Å": {"O104": "H107 1.01, Si82 1.61", "H107": "O104 1.01", "O111": "H113 0.96, Al110 1.70", "H113": "O111 0.96", "Si117": "H119 1.48, H120 1.48, H118 1.49, N124 1.76", "N124": "C122 1.50, C125 1.50, Si117 1.76"}, "bader_charges_e": {"O104": -1.5, "H107": 0.65, "O111": -1.46, "H113": 0.64, "Si117": 2.69, "N124": -1.47, "sum over the atoms from the gas": 0.09}, "gap_eV": {"r²SCAN+rVV10": 4.83, "HSE06-D3(BJ)": 5.62}, "dipole_e_Å": 0.24}, {"state": "saddle 1", "is": "a saddle", "energy_eV": -0.4, "lengths_Å": {"H107–N124": 1.24, "Si117–O111": 3.09, "H113–O104": 1.96, "O104–H107": 1.27, "O111–H113": 0.97, "Si117–N124": 1.82}, "angles_deg": {"O104–H107–N124": 170, "Si117–N124–H107": 112, "H113–O111–Si117": 78, "N124–Si117–O111": 89, "H107–O104–H113": 83, "O111–H113–O104": 173}, "imaginary_wavenumber_per_cm": 461, "bonded_neighbours_Å": {"O104": "Si82 1.59", "H107": "N124 1.24", "O111": "H113 0.97, Al110 1.71", "H113": "O111 0.97", "Si117": "H119 1.47, H120 1.47, H118 1.49, N124 1.82", "N124": "H107 1.24, C122 1.52, C125 1.52, Si117 1.82"}, "bader_charges_e": {"O104": -1.51, "H107": 0.58, "O111": -1.51, "H113": 0.68, "Si117": 2.67, "N124": -1.41}, "gap_eV": {"r²SCAN+rVV10": 5.59, "HSE06-D3(BJ)": 6.45}, "dipole_e_Å": 0.55}, {"state": "intermediate 1", "is": "a minimum", "energy_eV": -0.41, "lengths_Å": {"H107–N124": 1.12, "Si117–O111": 2.94, "H113–O104": 1.83, "O104–H107": 1.47, "O111–H113": 0.98, "Si117–N124": 1.84}}, {"state": "intermediate 2", "is": "a minimum", "energy_eV": -0.49, "lengths_Å": {"H107–N124": 1.06, "Si117–O111": 1.95, "H113–O104": 1.52, "O104–H107": 1.63, "O111–H113": 1.03, "Si117–N124": 1.92}}, {"state": "saddle 2", "is": "a saddle", "energy_eV": -0.47, "lengths_Å": {"H107–N124": 1.04, "Si117–O111": 1.84, "H113–O104": 1.25, "O104–H107": 1.77, "O111–H113": 1.17, "Si117–N124": 1.97}, "angles_deg": {"O104–H107–N124": 161, "Si117–N124–H107": 107, "H113–O111–Si117": 119, "N124–Si117–O111": 85, "H107–O104–H113": 70, "O111–H113–O104": 170}, "imaginary_wavenumber_per_cm": 270, "bonded_neighbours_Å": {"O104": "H113 1.25, Si82 1.59", "H107": "N124 1.04", "O111": "H113 1.17, Al110 1.74, Si117 1.84", "H113": "O111 1.17, O104 1.25", "Si117": "H119 1.49, H120 1.50, H118 1.53, O111 1.84, N124 1.97", "N124": "H107 1.04, C125 1.51, C122 1.52, Si117 1.97"}, "bader_charges_e": {"O104": -1.52, "H107": 0.53, "O111": -1.57, "H113": 0.66, "Si117": 2.79, "N124": -1.33}, "gap_eV": {"r²SCAN+rVV10": 4.84, "HSE06-D3(BJ)": 5.56}, "dipole_e_Å": 0.38}, {"state": "the path's end", "is": "a minimum", "energy_eV": -1.19, "lengths_Å": {"H107–N124": 1.02, "Si117–O111": 1.64, "H113–O104": 0.98, "O104–H107": 2.46, "O111–H113": 1.81, "Si117–N124": 4.01}, "bonded_neighbours_Å": {"O104": "H113 0.98, Si82 1.61", "H107": "N124 1.02", "O111": "Si117 1.64, Al110 1.73", "H113": "O104 0.98", "Si117": "H118 1.48, H120 1.48, H119 1.49, O111 1.64", "N124": "H107 1.02, C122 1.46, C125 1.46"}, "bader_charges_e": {"O104": -1.49, "H107": 0.41, "O111": -1.62, "H113": 0.68, "Si117": 2.76, "N124": -1.17}, "gap_eV": {"r²SCAN+rVV10": 3.63, "HSE06-D3(BJ)": 4.55}, "dipole_e_Å": -0.08}, {"state": "the surface after the step", "is": "a minimum", "lengths_Å": {"Si117–O111": 1.64, "H113–O104": 0.98, "O111–H113": 1.88}, "stiff_vibrations_per_cm": [2201, 2218, 2219, 3449], "bonded_neighbours_Å": {"O104": "H113 0.98, Si82 1.62", "O111": "Si117 1.64, Al110 1.72", "H113": "O104 0.98", "Si117": "H120 1.48, H118 1.48, H119 1.49, O111 1.64"}, "bader_charges_e": {"O104": -1.5, "O111": -1.62, "H113": 0.69, "Si117": 2.77}, "gap_eV": {"r²SCAN+rVV10": 6.1, "HSE06-D3(BJ)": 7.02}, "band_edges_from_the_vacuum_eV": {"r²SCAN+rVV10": {"highest_filled": -7.65, "lowest_empty": -1.55}, "HSE06-D3(BJ)": {"highest_filled": -8.39, "lowest_empty": -1.37}}, "dipole_e_Å": 0.0}, {"state": "the leaving gas", "is": "a molecule of C₆H₁₅N", "lengths_Å": {"H107–N124": 1.02}, "stiff_vibrations_per_cm": [1301, 1332, 1340, 1487, 2905, 3006, 3445], "bonded_neighbours_Å": {"H107": "N124 1.02", "N124": "H107 1.02, C125 1.46, C122 1.46"}, "bader_charges_e": {"H107": 0.39, "N124": -1.15}, "homo_lumo_gap_eV": {"r²SCAN+rVV10": 5.0, "HSE06-D3(BJ)": 5.43}}]}, "structures": {"about": "Positions in Å of the reacting groups and the atoms that hold them, with the vacuum along +z. The slab is periodic in its plane, so two bonded atoms may be printed a cell apart. The minima and saddles are r²SCAN+rVV10's.", "the path's start": "Si82 3.35 2.77 12.80; O104 3.11 2.12 14.25; H107 3.21 2.70 15.08; Al110 5.03 -1.60 14.98; O111 4.85 -0.70 16.41; H113 4.18 -0.02 16.51; Si117 4.23 2.72 17.65; H118 4.59 3.55 18.84; H119 5.46 2.37 16.92; H120 3.60 1.47 18.12; C121 1.11 4.19 17.99; C122 1.64 3.41 16.79; C123 1.22 1.94 16.90; N124 3.12 3.57 16.58; C125 3.52 5.00 16.36; C126 5.01 5.08 16.00; C127 2.69 5.68 15.29; H128 1.59 3.86 18.91; H129 1.27 5.27 17.88; H130 0.03 4.03 18.09; H131 1.18 3.80 15.88; H132 1.41 1.54 17.90; H133 1.74 1.31 16.17; H134 0.15 1.87 16.71; H135 3.38 5.55 17.30; H136 5.24 4.44 15.15; H137 5.66 4.79 16.83; H138 5.25 6.11 15.73; H139 1.64 5.78 15.54; H140 3.08 6.69 15.13; H141 2.76 5.16 14.33", "saddle 1": "Si82 3.35 2.71 12.87; O104 3.12 2.13 14.32; H107 3.24 2.75 15.43; Al110 4.95 -1.30 14.93; O111 4.61 0.11 15.84; H113 4.09 0.72 15.29; Si117 4.32 2.53 17.74; H118 4.48 3.55 18.81; H119 5.61 2.27 17.10; H120 3.72 1.32 18.32; C121 1.25 3.81 18.11; C122 1.71 3.08 16.85; C123 1.34 1.60 16.90; N124 3.18 3.28 16.54; C125 3.54 4.75 16.36; C126 5.00 4.87 15.94; C127 2.64 5.46 15.36; H128 1.78 3.44 18.99; H129 1.39 4.89 18.05; H130 0.19 3.62 18.26; H131 1.19 3.52 15.98; H132 1.58 1.16 17.87; H133 1.84 1.03 16.12; H134 0.26 1.51 16.75; H135 3.43 5.23 17.34; H136 5.22 4.24 15.08; H137 5.70 4.61 16.74; H138 5.21 5.91 15.65; H139 1.60 5.52 15.68; H140 3.00 6.48 15.24; H141 2.67 5.00 14.37", "saddle 2": "Si82 3.31 2.70 12.80; O104 3.03 2.00 14.20; H107 3.34 2.57 15.85; Al110 4.85 -1.02 14.97; O111 4.55 0.62 15.47; H113 3.84 1.24 14.77; Si117 5.24 1.44 16.96; H118 5.59 2.26 18.19; H119 6.51 1.72 16.23; H120 5.17 0.14 17.70; C121 2.74 2.13 19.13; C122 2.48 2.09 17.64; C123 2.05 0.70 17.18; N124 3.66 2.60 16.84; C125 3.98 4.05 17.11; C126 5.05 4.51 16.13; C127 2.75 4.94 17.00; H128 3.56 1.45 19.41; H129 2.99 3.13 19.49; H130 1.84 1.80 19.66; H131 1.65 2.78 17.41; H132 2.78 -0.06 17.45; H133 1.89 0.66 16.10; H134 1.10 0.46 17.67; H135 4.39 4.08 18.12; H136 4.69 4.45 15.10; H137 5.97 3.91 16.21; H138 5.32 5.54 16.34; H139 2.03 4.78 17.80; H140 3.07 5.98 17.06; H141 2.25 4.81 16.04", "the path's end": "Si82 3.33 2.70 12.78; O104 2.97 2.03 14.21; H107 2.39 3.84 15.77; Al110 4.91 -1.21 14.91; O111 4.75 0.38 15.58; H113 3.59 1.44 14.68; Si117 5.53 1.22 16.76; H118 5.87 2.57 16.26; H119 6.78 0.51 17.13; H120 4.67 1.33 17.96; C121 2.12 3.76 19.08; C122 1.60 3.75 17.65; C123 1.02 2.39 17.30; N124 2.68 4.05 16.72; C125 3.29 5.37 16.78; C126 4.26 5.50 15.62; C127 2.30 6.54 16.76; H128 2.94 3.05 19.19; H129 2.48 4.75 19.38; H130 1.32 3.49 19.78; H131 0.78 4.49 17.58; H132 1.81 1.63 17.32; H133 0.58 2.40 16.29; H134 0.23 2.11 17.99; H135 3.86 5.43 17.71; H136 3.72 5.55 14.67; H137 4.93 4.63 15.57; H138 4.88 6.40 15.72; H139 1.62 6.53 17.61; H140 2.85 7.49 16.79; H141 1.70 6.52 15.84"}, "notes_on_the_results": {"doubts": ["Another proposed path, which might be lower, came to nothing in DFT. It reacted in another way first.", "One of the potential's lowest adsorbed complexes reacted as DFT relaxed it, by this step or another, so there may be a way with no barrier, or a deeper well before the saddle.", "The prepared hydroxide is metastable. "]}, "run_times": ["search for the lowest product with the learned potential PET-MAD and D3(BJ), 4 runs (121 to 141 atoms): 518 to 918 s each on 16 vCPUs (AMD EPYC).", "first guesses at the step's saddles with the learned potential PET-MAD and D3(BJ), 4 runs (121 to 141 atoms): 434 to 588 s each on 16 vCPUs (AMD EPYC, Intel Xeon).", "relaxations with a learned potential, and not DFT, 5 runs (116 to 141 atoms): 41 to 61 s each on one shared H100.", "checks of the proposed structures with the learned potential PET-MAD and D3(BJ), 5 runs (121 to 141 atoms): 47 to 368 s each on 8 vCPUs (AMD EPYC, Intel Xeon).", "r²SCAN+rVV10 relaxation in VASP, with the learned potential PET-MAD choosing the steps (112 atoms): 765 s on 16 vCPUs (AMD EPYC).", "r²SCAN+rVV10 single point in VASP, after a rough start in RPBE, 32 runs (112 to 141 atoms): 222 to 1,022 s each on 32 vCPUs (AMD EPYC, Intel Xeon).", "r²SCAN+rVV10 relaxation of a molecule in VASP, with the learned potential PET-MAD choosing the steps, 5 runs (3 to 25 atoms): 92 to 1,055 s each on 8 vCPUs (AMD EPYC, Intel Xeon).", "r²SCAN+rVV10 single point of a molecule in VASP, after a rough start in RPBE, 5 runs (3 to 25 atoms): 86 to 354 s each on 8 vCPUs (AMD EPYC, Intel Xeon).", "r²SCAN+rVV10 relaxation in VASP, with the learned potential PET-MAD choosing the steps, 25 runs (116 to 141 atoms): 248 to 2,267 s each on 32 vCPUs (AMD EPYC, Intel Xeon).", "search for the step's paths with the learned potential PET-MAD and D3(BJ) (141 atoms): 8,596 s on 16 vCPUs (AMD EPYC).", "searches for saddles and their ends with a learned potential, and not DFT, 3 runs (141 atoms): 27 to 345 s each on one shared H100.", "turning groups about their bonds, with no energies: 4 s on 4 vCPUs (AMD EPYC).", "r²SCAN+rVV10 search for saddles and their ends in VASP, with the learned potential PET-MAD choosing the steps (141 atoms): 56,165 s on 32 vCPUs (AMD EPYC).", "relaxations with the learned potential PET-MAD and D3(BJ), 2 runs (119 atoms): 104 to 305 s each on 16 vCPUs (AMD EPYC, Intel Xeon).", "rev-vdW-DF2 single point in VASP, after a rough start in RPBE, 7 runs (116 to 141 atoms): 202 to 436 s each on 16 vCPUs (AMD EPYC, Intel Xeon).", "RPBE single point in VASP, after a rough start in RPBE, 7 runs (116 to 141 atoms): 190 to 221 s each on 16 vCPUs (Intel Xeon).", "HSE06-D3(BJ) single point in VASP, after a rough start in RPBE, 7 runs (116 to 141 atoms): 448 to 622 s each on 32 vCPUs (AMD EPYC, Intel Xeon).", "rev-vdW-DF2 single point of a molecule in VASP, after a rough start in RPBE, 2 runs (22 to 25 atoms): 89 to 179 s each on 8 vCPUs (AMD EPYC).", "RPBE single point of a molecule in VASP, after a rough start in RPBE, 2 runs (22 to 25 atoms): 45 to 101 s each on 8 vCPUs (AMD EPYC).", "HSE06-D3(BJ) single point of a molecule in VASP, after a rough start in RPBE, 2 runs (22 to 25 atoms): 73 to 85 s each on 8 vCPUs (AMD EPYC).", "r²SCAN+rVV10 force constants by finite differences in VASP, 6 runs (116 to 141 atoms): 3,080 to 19,341 s each on 32 vCPUs (AMD EPYC, Intel Xeon).", "r²SCAN+rVV10 force constants by finite differences in VASP, 2 runs (22 to 25 atoms): 2,259 to 5,791 s each on 8 vCPUs (AMD EPYC)."]}